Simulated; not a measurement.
{"formula": "Na6(PF6)F6", "space_group": "P-1", "property": "effective masses", "method": {"name": "r²SCAN without spin–orbit coupling or phonons, as the bare bands' conductivity masses, averaged over each edge's carriers at 300 K", "program": "The DFT code and BoltzTraP2 26.3.1"}, "notes": ["A carrier's mass is the harmonic mean over directions.", "The distance to the next band is the least at one k-point, among the states within 0.1 eV of the edge.", "The moments are held in their order, which a real crystal may have lost at 300 K. Another order, even of nearly the same energy, can halve or double a heavy mass.", "Values are capped at 50 mₑ. A heavier mass is only rough, and the interpolation's noise can make it far too light.", "The remaining notes are on the crystal's structure and ground state.", "Where the moments lie on non-metals, the gap in r²SCAN can be far narrower than a hybrid functional's.", "r²SCAN can choose the wrong magnetic order, or give one to a crystal that really has none."], "caution": "Some of these results are doubtful; see the notes after them.", "values": {"electron_mass_mₑ": "over 50", "electron_masses_by_direction_mₑ": {"at 13° from [1−11]": "over 50", "at 4° from [110]": "over 50", "at 12° from [011]": "over 50"}, "electron_density_of_states_mass_mₑ": 26, "effective_density_of_conduction_states_at_300_K_per_cm3": 3.3e+21, "distance_to_the_next_conduction_band_of_its_spin_eV": "over 5", "hole_mass_mₑ": "over 50", "hole_masses_by_direction_mₑ": {"at 12° from [011]": 37, "at 17° from [01−1]": "over 50", "at 6° from the normal to the bc plane": "over 50"}, "hole_density_of_states_mass_mₑ": 28, "effective_density_of_valence_states_at_300_K_per_cm3": 3.7e+21, "distance_to_the_next_valence_band_of_its_spin_eV": 0.0}, "structure": {"cell": {"a": 6.263, "b": 6.381, "c": 6.851, "alpha": 98.48, "beta": 106.56, "gamma": 92.28}, "sites": [["Na", "2i", 0.1961, 0.5977, 0.3345], ["Na", "2i", 0.3398, 0.1426, 0.5754], ["Na", "2i", 0.3976, 0.6797, 0.8593], ["P", "1a", 0, 0, 0], ["F", "2i", 0.018, 0.2527, 0.0871], ["F", "2i", 0.0918, 0.9527, 0.2345], ["F", "2i", 0.1324, 0.4328, 0.5934], ["F", "2i", 0.2523, 0.0224, 0.9854], ["F", "2i", 0.4159, 0.8176, 0.5951], ["F", "2i", 0.4463, 0.6214, 0.1751]], "relaxed_in": "r²SCAN", "starting_structure": "a calculated one from the Alexandria database"}, "ground_state": {"method": "r²SCAN", "program": "dft", "energy_above_hull_meV_per_atom": 62, "magnetic_order": "antiferromagnetic", "kind_of_order_is_decided_in_this_method": false}, "notes_on_the_results": {"notes": ["Electrons: 1100 mₑ at 13° from [1−11], 6900 at 4° from [110] and 26000 at 12° from [011], with a harmonic mean of 2700. Their density-of-states mass, with all bands and valleys, is 26.0 mₑ. At the edge's own wavevector, the next band of its spin lies 6.18 eV higher. Among the states within 0.1 eV of the edge, that vertical distance falls to about 5.53 eV.", "Holes: 37.4 mₑ at 12° from [011], 180 at 17° from [01−1] and 1300 at 6° from the normal to the bc plane, with a harmonic mean of 91. Their density-of-states mass, with all bands and valleys, is 28.0 mₑ. At the edge's own wavevector, the next band of its spin lies 0.03 eV lower. Among the states within 0.1 eV of the edge, that vertical distance falls to zero.", "The gap of these bands, 0.82 eV, is well under HSE06's, 2.20, so their edges may be other states than the real ones, or have other shapes.", "The magnetic cell is twice as large as the crystal's primitive cell. That folds the bands, so the next band can be the same one, brought from another wavevector.", "The interpolation failed our checks on a uniform k-mesh of 120 points, so these masses are from one of 324, with any finer points near the band edges.", "The remaining notes are on the crystal's structure and ground state.", "The crystal's relaxation began in space group R-3 with 19 atoms in the primitive cell, and didn't keep that symmetry.", "The magnetic order is undecided, since the lowest states are too close to rank with confidence.", "Against the structure on which the magnetic orders were first compared, the lowest one's relaxation strains the crystal by up to 10.9% and shifts atoms by up to 0.37 Å.", "Relaxed from the crystal's structure, a start with parallel spins ends as low or lower, so the magnetic order is in doubt."], "on_the_method": {"known_error": "We have no test on magnets or on bands as narrow as its electrons' and holes', whose masses depend strongly on the functional, and whose real carriers often hop as small polarons."}}, "run_times": {"this_property": ["r²SCAN single point with band energies, 8 runs (38 atoms, 216 k-points, spin-polarised): from 2.2 min (bands at 36 k-points) to 9.8 min (bands at 320 k-points) on 16 vCPUs (Intel Xeon), summing to 39 min.", "BoltzTraP2, band interpolation and Boltzmann transport, 2 runs (38 atoms, 28 bands): 7 s (225 irreducible k-points) and 11 s (61 irreducible k-points) on 4 vCPUs (Intel Xeon).", "Together these used 10 vCPU-hours."]}}